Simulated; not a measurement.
{"formula": "Mg2(AsO4)F", "space_group": "Cc", "property": "band gap", "method": {"name": "HSE06, without phonons or spin–orbit coupling, but for the values that name the coupling", "program": "dft"}, "notes": ["Coordinates of k are in the reciprocal axes of the conventional cell."], "structure": {"cell": {"a": 12.986, "b": 6.497, "c": 9.868, "beta": 116.37}, "sites": [["Mg", "4a", 0, 0.1089, 0], ["Mg", "4a", 0.0879, 0.2513, 0.344], ["Mg", "4a", 0.2034, 0.2909, 0.8787], ["Mg", "4a", 0.3091, 0.1168, 0.2389], ["As", "4a", 0.3185, 0.3903, 0.6727], ["As", "4a", 0.4697, 0.1002, 0.058], ["O", "4a", 0.0142, 0.1993, 0.4907], ["O", "4a", 0.0681, 0.4585, 0.7333], ["O", "4a", 0.2144, 0.4453, 0.4985], ["O", "4a", 0.2738, 0.1883, 0.7412], ["O", "4a", 0.3411, 0.4188, 0.2981], ["O", "4a", 0.3425, 0.1556, 0.0604], ["O", "4a", 0.4403, 0.3374, 0.6604], ["O", "4a", 0.452, 0.0942, 0.4368], ["F", "4a", 0.1111, 0.0734, 0.9058], ["F", "4a", 0.1495, 0.1596, 0.1987]], "relaxed_in": "r²SCAN", "starting_structure": "a guess, made by putting other elements into another crystal's structure, and relaxing or resizing it with learned potentials"}, "values": {"band_gap_eV": 6.04, "gap_type": "indirect", "valence_top_at": "zone-boundary point k = (1, 0, 0)", "conduction_bottom_at": "Γ", "least_direct_gap_eV": 6.1, "least_direct_gap_at": "Γ", "band_gap_with_spin_orbit_eV": 6.04}, "ground_state": {"method": "r²SCAN", "program": "dft", "energy_above_hull_meV_per_atom": 0, "band_gap_eV": 4.82, "magnetic_order": "none"}, "notes_on_the_results": {"notes": ["Spin–orbit coupling doesn't change the gap in r²SCAN on this structure, and so is taken not to change HSE06's."], "on_the_method": {"known_error": "In our tests on 19 crystals other than halides to which it gave over 6 eV, HSE06 missed the measured gap, mostly an edge of absorption, by 0.65 eV on average, and was usually too narrow."}}, "run_times": {"this_property": ["HSE06 single point with band energies (32 atoms, 15 k-points, bands at 5 k-points): 54 s on 16 vCPUs (AMD EPYC).", "r²SCAN+SOC single point with band energies (32 atoms, 30 k-points, with a search for the band edges over many further k-points): 2.3 min on 16 vCPUs (AMD EPYC).", "Together these used 51 vCPU-minutes.", "Of these, the runs added for a study of the band edges with spin–orbit coupling (methods run: r²SCAN+SOC) used 36 vCPU-minutes.", "A calculation may also rest on runs that weren't added for it."]}}